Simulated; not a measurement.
{"formula": "C2H8N8O6", "space_group": "P-1", "property": "Bader charges", "method": {"name": "r²SCAN+rVV10, with Bader's analysis of the density", "program": "our DFT code", "known_error": "In our tests on over 100 crystals, our DFT code's and VASP's mean charges of an element differed by 0.01 e in the median, and by about 0.3 e at most, in perchlorates, where our DFT code's match a calculation with all the electrons."}, "notes": ["Sites are numbered by element in the order of the structure's list, and are given only where an element's atoms differ by 0.05 e or more.", "A Bader charge is not an oxidation state: in a salt it's usually smaller, and in an alloy it also counts how the atoms share the space.", "Our own script averages the atoms' charges, and gives any maximum of the density on a bond between two like atoms of a non-metal or metalloid to those atoms."], "caution": "The crystal's structure or ground state is in some doubt; see the notes after the results.", "structure": {"cell": {"a": 3.881, "b": 7.33, "c": 14.834, "alpha": 95.66, "beta": 91.93, "gamma": 100.64}, "sites": [["C", "2i", 0.0374, 0.2184, 0.2598], ["C", "2i", 0.157, 0.307, 0.1831], ["H", "2i", 0.2353, 0.8276, 0.2229], ["H", "2i", 0.2987, 0.4227, 0.6201], ["H", "2i", 0.3421, 0.1371, 0.5283], ["H", "2i", 0.3327, 0.2751, 0.4407], ["H", "2i", 0.3422, 0.673, 0.4744], ["H", "2i", 0.3732, 0.7801, 0.043], ["H", "2i", 0.3581, 0.1134, 0.868], ["H", "2i", 0.5076, 0.6513, 0.123], ["O", "2i", 0.1421, 0.7996, 0.158], ["O", "2i", 0.1964, 0.3667, 0.0365], ["O", "2i", 0.1786, 0.3788, 0.5572], ["O", "2i", 0.1976, 0.9317, 0.5908], ["O", "2i", 0.2155, 0.8572, 0.9309], ["O", "2i", 0.4075, 0.8696, 0.3248], ["N", "2i", 0.0421, 0.2703, 0.0921], ["N", "2i", 0.2298, 0.9317, 0.7441], ["N", "2i", 0.2392, 0.3156, 0.3305], ["N", "2i", 0.3336, 0.995, 0.6683], ["N", "2i", 0.396, 0.2718, 0.5104], ["N", "2i", 0.4184, 0.4523, 0.2098], ["N", "2i", 0.4397, 0.7768, 0.1106], ["N", "2i", 0.4609, 0.4541, 0.2973]], "relaxed_in": "r²SCAN+rVV10", "starting_structure": "a measured one from the Crystallography Open Database"}, "values": {"mean_charges_e": {"C": 1.0, "H": 0.54, "O": -0.63, "N": -0.32}, "charges_of_unlike_sites_e": {"C1": 1.08, "C2": 0.91, "H1": 0.64, "H2": 0.64, "H3": 0.5, "H4": 0.54, "H5": 0.5, "H6": 0.51, "H7": 0.51, "H8": 0.51, "O1": -0.77, "O2": -0.5, "O3": -0.79, "O4": -0.58, "O5": -0.54, "O6": -0.59, "N1": 0.24, "N2": -0.65, "N3": -0.73, "N4": 0.6, "N5": -0.63, "N6": -0.64, "N7": -0.6, "N8": -0.17}, "mean_basin_volumes_Å3": {"C": 6.7, "H": 2.1, "O": 15.0, "N": 10.6}}, "ground_state": {"method": "r²SCAN+rVV10", "program": "our DFT code", "energy_above_hull_meV_per_atom": 555, "magnetic_order": "none"}, "notes_on_the_results": {"notes": ["The remaining notes are on the crystal's structure and ground state.", "In our tests on crystals of molecules, so narrow a gap in r²SCAN+rVV10 was typically 25 to 40% narrower than HSE06's, which may itself be too narrow."]}, "run_times": {"this_property": ["Our DFT code, r²SCAN+rVV10 single point with Bader charges (48 atoms, 112 k-points): 22 s on 16 vCPUs (AMD EPYC)."]}}